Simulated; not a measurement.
{"formula": "BaCu2O4", "space_group": "I4_1/a", "property": "relaxed structure and formation energy", "method": {"name": "r²SCAN", "program": "dft", "known_error": "On oxides and halides in our tests, it missed measured formation enthalpies by 0.07 eV per atom and volumes by 1% on average. Its competing phases and elements may have used any of our builds. Put on one zero, their energies agreed within 0.13 meV per atom in nine of ten, but about one magnetic run in fifty ended in another state."}, "notes": ["A learned potential took the relaxation's first steps, and DFT finished it. No distortion of lower symmetry was looked for, except any that an order of spins or orbitals brings, so the crystal may be unstable against one.", "The hull is built from a list of measured and predicted phases of these elements, in the same method. Most of those were relaxed by a learned potential and then loosely by DFT, which in a few left the potential's cell as it was.", "In our tests the cohesive energies of 22 transition metals missed by 0.4 eV per atom on average, and a compound carries its elements' errors in proportion.", "The formation energy is relative to bcc Ba, fcc Cu and O₂ molecules.", "In our tests on oxides and fluorides of Cu or Ag that is beyond divalent, the gap in r²SCAN was typically 45 to 65% narrower than HSE06's, which may itself be too wide."], "structure": {"origin_choice": 2, "cell": {"a": 6.27, "c": 9.456}, "sites": [["Ba", "4a", 0, 0.25, 0.125], ["Cu", "8d", 0, 0, 0.5], ["O", "16f", 0.1462, 0.0058, 0.6682]], "relaxed_in": "r²SCAN", "before_relaxation": {"source": "a calculated one, made by putting other elements into a structure from the Materials Project or the Crystallography Open Database and relaxing it with the learned potential PET-OMat", "space_group": "I4_1/a", "origin_choice": 2, "cell": {"a": 6.355, "c": 9.544}, "sites": [["Ba", "4a", 0, 0.25, 0.125], ["Cu", "8d", 0, 0, 0.5], ["O", "16f", 0.1473, 0.0046, 0.6688]]}}, "values": {"formation_energy_eV_per_atom": -1.404, "energy_above_hull_meV_per_atom": 42, "cohesive_energy_eV_per_atom": 4.43, "band_gap_eV": 1.01, "gap_is_direct": false, "least_direct_gap_eV": 1.03, "density_g_per_cm3": 5.87, "volume_Å3_per_atom": 13.28, "magnetic_order": "none", "dimensions_of_bonding": 3, "is_polar": false, "nearest_neighbours_Å": {"Cu–O": 1.83, "Ba–O": 2.69}, "neighbours": {"Ba": "8 O (4 at 2.69 and 4 at 2.77 Å)", "Cu": "4 O (2 at 1.83 and 2 at 1.84 Å) [CuO₄ square]", "O": "2 Cu at 1.83 and 1.84 Å (124° apart) and 2 Ba at 2.69 and 2.77 Å"}, "shortest_distances_of_other_pairs_Å": {"Cu–Cu": 3.13, "Ba–Cu": 3.7, "Ba–Ba": 3.93}, "lowest_mixture_of_other_formulas": [{"formula": "Ba2Cu3O6", "space_group": "P2/m", "share_of_atoms": 0.786, "formation_energy_eV_per_atom": -1.609, "structure_is_from": "Alexandria"}, {"formula": "Cu3O4", "space_group": "P2_1/c", "share_of_atoms": 0.167, "formation_energy_eV_per_atom": -0.668, "structure_is_by_analogy": true}, {"formula": "O2", "space_group": "C2/m", "share_of_atoms": 0.048, "formation_energy_eV_per_atom": -0.028, "structure_is_from": "the Materials Project"}], "energy_above_that_mixture_meV_per_atom": -27}, "notes_on_the_results": {"notes": ["Through its 8 O, Ba shares edges with 4 Ba and 4 Cu, and corners with 8 Cu. Through its 4 O, Cu shares edges with 2 Ba, and corners with 4 Ba and 4 Cu (Cu–O–Cu 124°).", "The crystal lies 42 meV per atom above another structure of this formula, one from our own calculations in space group Cmmm. That structure has a formation energy of −1.446 eV per atom and 15.6 Å³ per atom, and is listed with 7 atoms in its primitive cell. On its own mesh of k-points, that structure's gap is 1.1 eV in r²SCAN.", "The relaxed crystal is itself among the listed phases, one built by analogy with a form of CaCu₂O₄.", "No lower state came from starting with parallel or opposed spins.", "The band gap is indirect, from a point near k = (0.33, 0.57, 0) to a point near k = (0.4, 0.27, 0). The least direct gap lies at a point near k = (0.34, 0.51, 0). Here k is in the reciprocal axes of the conventional cell."]}, "run_times": {"relaxation_and_ground_state": ["The learned potential PET-MAD, first guess at the structure, which DFT may not use (14 atoms): 10 s on 4 vCPUs (AMD EPYC).", "r²SCAN single point, 3 runs (14 atoms): from 8 s (4×4×4 k-mesh, light settings) to 14 s (6×6×6 k-mesh) on 4 vCPUs, summing to 34 s.", "r²SCAN single point (14 atoms, 4×4×4 k-mesh, spin-polarised, light settings): 6 s on 16 vCPUs (AMD EPYC).", "r²SCAN relaxation (14 atoms, 4×4×4 k-mesh, 5 steps): 13 s on 4 vCPUs (Intel Xeon).", "r²SCAN single point with band energies, 3 runs (14 atoms, 4×4×4 k-mesh): from 13 s (bands at 30 k-points) to 19 s (bands at 64 k-points) on 4 vCPUs, summing to 46 s.", "Together these used 8.5 vCPU-minutes."]}}